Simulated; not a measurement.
{"formula": "TaNbNiRh", "space_group": "P4mm", "property": "plasma frequency and Fermi velocity", "method": {"name": "r²SCAN", "program": "The DFT code and BoltzTraP2 26.3.1", "known_error": "In our tests on 28 metals, its plasma frequencies missed the measured ones by 13% in the median and were mostly too high, most of all in the magnets Fe and FeSn, at 1.7 and 2.6 times the measured."}, "notes": ["BoltzTraP2 interpolated the bands from 312 irreducible k-points. The sums over the Fermi surface are at 300 K, without spin–orbit coupling. The plasma frequency is Drude's, unscreened. All electrons are taken to have one mean free path λ, which isn't calculated. Correlations that make electrons heavier are left out."], "structure": {"cell": {"a": 3.188, "c": 5.961}, "sites": [["Ta", "1a", 0, 0, 0], ["Nb", "1b", 0.5, 0.5, 0.308], ["Ni", "1a", 0, 0, 0.5121], ["Rh", "1b", 0.5, 0.5, 0.767]], "relaxed_in": "r²SCAN", "starting_structure": "a calculated one from the Alexandria database"}, "values": {"plasma_frequency_eV": 4.02, "rms_fermi_velocity_1e5_m_per_s": 4.21, "resistivity_times_mean_free_path_1e-16_ohm_m2": 13.7, "lowest_plasma_frequency_eV": 3.35, "highest_plasma_frequency_eV": 4.31, "resistivity_times_mean_free_path_along_best_axis_1e-16_ohm_m2": 11.8, "resistivity_times_mean_free_path_along_worst_axis_1e-16_ohm_m2": 20.7}, "ground_state": {"method": "r²SCAN", "program": "dft", "energy_above_hull_meV_per_atom": 66, "magnetic_order": "none"}, "notes_on_the_results": {"notes": ["The plasma frequency is 4.31 eV in the ab plane and 3.35 along c, with a root mean square of 4.02. On their own k-mesh, these sums have 0.53 states per eV and atom at the Fermi level.", "The resistivity times λ is 11.8 × 10⁻¹⁶ Ω m² in the ab plane and 20.7 along c, with a harmonic mean of 13.7."]}, "run_times": {"this_property": ["r²SCAN single point with band energies, 3 runs (4 atoms, 720 k-points): from 10 s (bands at 126 k-points) to 17 s (bands at 320 k-points) on 4 vCPUs (AMD EPYC), summing to 38 s.", "BoltzTraP2, band interpolation and Boltzmann transport, 2 runs (4 atoms, 4 bands): 5 s (126 irreducible k-points) and 6 s (312 irreducible k-points) on 4 vCPUs (AMD EPYC).", "Together these used 3.3 vCPU-minutes."]}}